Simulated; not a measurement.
{"formula": "ScCrRh6", "space_group": "P4/mmm", "property": "magnetic moments under pressure", "method": {"name": "r²SCAN, from cells of slightly less and more volume with the shape and atoms relaxed, at 0 K", "program": "dft", "known_error": "In our tests of r²SCAN on three strongly magnetic metals, the net moment's fall with pressure was within 12% of the measured one in two of them, but three times too small in YFe₂, and in 29 crystals whose d ln m/d ln V was 1 or more, another meta-GGA found no magnetic order in half, and typically differed by a factor of two in the rest."}, "notes": ["The remaining notes are on the crystal's structure and ground state.", "r²SCAN puts the magnetic metals Cr, Fe and Co too low in energy beside many of their compounds, so one that has been made can seem unstable, most of all where that element is among its competing phases.", "r²SCAN can give a metal moments that are too large, or that the real one lacks, and can choose the wrong order."], "structure": {"cell": {"a": 5.444, "c": 3.827}, "sites": [["Sc", "1a", 0, 0, 0], ["Cr", "1c", 0.5, 0.5, 0], ["Rh", "2f", 0, 0.5, 0], ["Rh", "4k", 0.259, 0.259, 0.5]], "relaxed_in": "r²SCAN", "starting_structure": "a calculated one from the Alexandria database"}, "values": {"log_moment_slope_with_log_volume": 1.38, "hydrostatic_bulk_modulus_GPa": 217}, "ground_state": {"method": "r²SCAN", "program": "dft", "energy_above_hull_meV_per_atom": 17, "magnetic_order": "antiferromagnetic"}, "notes_on_the_results": {"notes": ["With 2% less and more volume (steps of 0.02 in ln V), and the shape and atoms relaxed, in the same magnetic order, the pressure changes by +4.54 and −4.12 GPa, which is a bulk modulus of 217 GPa. Each 1% of volume changes a by 0.34% and c by 0.31%.", "The integral of the spin density's size, which is 0.45 μB per atom, changes by −2.84% when squeezed and by +2.69% when stretched, so d ln m/d ln V is 1.38."]}, "run_times": {"this_property": ["r²SCAN relaxation in a fixed cell, 5 runs (16 atoms, 392 k-points, spin-polarised): from 15 s (1 step) to 59 s (3 steps) on 16 vCPUs, summing to 3.1 min."]}}